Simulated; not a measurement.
{"title": "Further dissociation, on bare Co(0001): first MoCl₅ dissociates at its bond to Cl; then the fragment gives Cl to the face; and in this step the fragment gives Cl to the face", "sort": "further dissociation", "process": "Steps of this sort occur in chemical vapour and atomic layer deposition. These molecules and this surface are one of many combinations that were calculated for comparison, and need not be a working process.", "equation": "MoCl₃* → MoCl₂* + Cl*", "notation": "A star marks what is bound to the surface.", "surface": "bare Co(0001), carrying the product of MoCl₅ → MoCl₄* + Cl*, and then of MoCl₄* → MoCl₃* + Cl*. As first prepared, its Mo atom was bonded to five Co of the face's own", "molecules": ["MoCl₅, molybdenum pentachloride"], "series": [{"series": "on several surfaces: first MoCl₅ dissociates at its bond to Cl; then the fragment gives Cl to the face; and in this step the fragment gives Cl to the face", "what_changes": "the surface", "here": "bare Co(0001)"}, {"series": "on bare Co(0001): MoCl₅ loses one Cl after another, the first as it arrives from the gas", "what_changes": "the number of ligands already lost", "here": 2}], "method": {"slab": "The slab was cut from the bulk crystal, with 4 atomic layers. The lowest 2 are held at the bulk's places. The cell has r²SCAN+rVV10's own lattice constants. For this record DFT relaxed all but the 32 held atoms of the slab's 70 (Co₆₄MoCl₅), in a periodic cell of 9.85 by 9.85 Å at 120° (0.84 nm²) that is 22.5 Å high.", "dft": "Plane-wave PAW DFT in our DFT code, with a cutoff of 510 eV (around which the plane waves fade out), a 3×3 mesh of k-points shifted from Γ by 0.5 and 0.5 of a step, Gaussian smearing of 0.2 eV and a dipole correction. Structures were converged on r²SCAN+rVV10's own forces, to 0.03 eV/Å unless a doubt says otherwise, by our optimiser, in which a learned potential only chooses the next point. Each energy is then a single point with a search for lower electronic states, magnetic ones included. That search keeps the metal's magnetic order.", "search": "Paths were searched with the potential PET-OMat (PET-OMat-S 1.0, learned from PBE with spin), with D3(BJ) added. From 9 choices of reacting atoms it relaxed 200 poses with the bonds half made, tried to climb from 32 of them to saddles, and drove the bonds from 20 other starts, and found 31 paths, repeats included. The choices were of these sorts: towards a Co atom bonded to one Cl, nine Co and one Mo; towards a Co atom bonded to one Cl and nine Co; towards a Co atom bonded to nine Co and one Mo; towards a Co atom bonded to nine Co. A second learned potential made 155 further searches for saddles. 7 of the lowest paths were then tried in DFT. The record gives one that runs downhill from the gas if there is one, and otherwise the lowest, preferring those without side reactions. Each saddle has a negative curvature in DFT, and was followed down on both sides. A lower path, or another reaction altogether, may exist.", "zero_point_terms": "They are harmonic, from the vibrations of 6 atoms at and around the reacting bonds, with all the others held. Each is for r²SCAN+rVV10's own states, and needn't suit a method whose value is between others.", "warnings": "The optimiser's points go through the program's interface for dynamics, which can warn of a trajectory's energy whenever the search jumps to an unrelated structure. A real change of electronic state at a given structure shows against its single point, and is then listed as a doubt."}, "known_errors": ["This sort of step hasn't been checked against measurements. Where 17 of our saddles' energies from the gas were set against experiments, mostly for small molecules on silicon and metals, r²SCAN+rVV10 was off by 0.38 eV on average (70% of their mean size), and too low in 16. On the same structures the error was 0.30 eV (55%) in rev-vdW-DF2, 0.28 eV (51%) in RPBE.", "In 97 random steps of this kind, searched with one potential, a second search with twice the tries found a path more than 0.1 eV lower, or one with no barrier, in 16, where barriers averaged 0.9 eV. Three slower ones hadn't ended, and neither search can find a mechanism that wasn't among its routes.", "On our structures, mostly of non-metals, VASP's single points repeated 133 of r²SCAN+rVV10's barriers to 0.008 eV on average (1% of their mean size), and 159 reaction energies to 0.012 eV (1%). A finer k-mesh moved such values by under 0.01 eV on average (under 1%), and by 0.17 eV at most.", "Energies are electronic ones, extrapolated to no smearing, with no zero-point, thermal or entropy terms and no spin–orbit coupling. They hold for this slab and coverage, and the slab's size wasn't varied for this case."], "reacting_bonds": {"site_and_mechanism": "towards a Co atom bonded to nine Co", "bonds_to_break": ["Mo65–Cl69"], "pairs_that_the_search_drew_together": ["Cl69–Co53"]}, "outcome": "One saddle was found on the path.", "values": [{"quantity": "barrier", "definition": "The energy of the saddle less that of the surface before the step.", "eV": {"r²SCAN+rVV10": 0.14, "rev-vdW-DF2": 0.15, "RPBE": 0.13}, "agreement": "The slab's 2 methods with dispersion span 0.01 eV, or 7% of r²SCAN+rVV10's value.", "zero_point_term_to_add_eV": {"r²SCAN+rVV10": -0.01}}, {"quantity": "reverse barrier", "definition": "The energy of the saddle less that of the path's end.", "eV": {"r²SCAN+rVV10": 0.06, "rev-vdW-DF2": 0.11, "RPBE": 0.09}, "agreement": "The slab's 2 methods with dispersion span 0.05 eV.", "zero_point_term_to_add_eV": {"r²SCAN+rVV10": -0.01}}, {"quantity": "reaction energy", "definition": "The energy of the path's end less that of the surface before the step. It's negative where the step releases energy. The product is the minimum in which this path ends, and may not be the lowest.", "eV": {"r²SCAN+rVV10": 0.08, "rev-vdW-DF2": 0.04, "RPBE": 0.05}, "agreement": "The slab's 2 methods with dispersion agree on the sign, and span 0.04 eV. RPBE, without dispersion, has the same sign as r²SCAN+rVV10.", "zero_point_term_to_add_eV": {"r²SCAN+rVV10": -0.01}}, {"quantity": "reaction energy to the lowest product found", "definition": "The same equation's energy, to the lowest product of a separate search over sites and conformers, which a learned potential proposed and DFT relaxed. No path to that product was calculated. This case's series take this value. Its route or site, before it relaxed: towards a Co atom bonded to nine Co. In it Mo65 is bonded to Co51, Co56, Cl67, Cl70, Co52 and Co55; Cl69 is bonded to Co54, Co49 and Co53.", "eV": {"r²SCAN+rVV10": -0.45, "rev-vdW-DF2": -0.34, "RPBE": -0.13}}], "rate_constants": {"about": "log₁₀ of rates in s⁻¹ over one saddle at one site, by harmonic transition-state theory. Each takes its method's energies, and r²SCAN+rVV10's quantum vibrations of the atoms that the zero-point terms cover, with those under 50 cm⁻¹ raised to that. The spread is that of the methods with dispersion. It isn't the whole error, since tunnelling, other paths, anharmonic motion and the other atoms' entropy are left out. None is given where a barrier is too low for the theory, or from a molecule that the method binds by under 3kT. They haven't been checked against measurements, and aren't rates of growth or etching.", "tables": [{"of": "From the surface before the step over the saddle.", "rates": [{"celsius": 100, "log10_per_second": {"r²SCAN+rVV10": 10.8, "rev-vdW-DF2": 10.7, "RPBE": 10.9}, "spread_in_decades": 0.1}, {"celsius": 200, "log10_per_second": {"r²SCAN+rVV10": 11.2, "rev-vdW-DF2": 11.1, "RPBE": 11.2}, "spread_in_decades": 0.1}, {"celsius": 300, "log10_per_second": {"r²SCAN+rVV10": 11.5, "rev-vdW-DF2": 11.4, "RPBE": 11.5}, "spread_in_decades": 0.1}, {"celsius": 400, "log10_per_second": {"r²SCAN+rVV10": 11.6, "rev-vdW-DF2": 11.6, "RPBE": 11.7}, "spread_in_decades": 0.0}]}, {"of": "Backwards from the path's end over the saddle.", "rates": [{"celsius": 100, "log10_per_second": {"r²SCAN+rVV10": 11.6, "rev-vdW-DF2": 10.9, "RPBE": 11.2}, "spread_in_decades": 0.7}, {"celsius": 200, "log10_per_second": {"r²SCAN+rVV10": 11.7, "rev-vdW-DF2": 11.2, "RPBE": 11.4}, "spread_in_decades": 0.5}, {"celsius": 300, "log10_per_second": {"r²SCAN+rVV10": 11.9, "rev-vdW-DF2": 11.4, "RPBE": 11.6}, "spread_in_decades": 0.5}, {"celsius": 400, "log10_per_second": {"r²SCAN+rVV10": 11.9, "rev-vdW-DF2": 11.6, "RPBE": 11.7}, "spread_in_decades": 0.3}]}]}, "notes": ["The path was built on another form of the surface, to which the potential relaxed it. In DFT that lies 0.04 eV above the prepared one, whose place it takes as the reference.", "The search met a form of the surface 0.10 eV below the one that it began from, and energies count from the lower. A state that doesn't share that form may be too high by about as much."], "states": {"about": "All of these are r²SCAN+rVV10's, unless a key names another method. An atom's number is its place in the cell, and a bonded neighbour is any atom within about 1.3 times the sum of the covalent radii, which at a saddle can be a mere contact. Energies count from the surface before the step, with any arriving gas far away. An imaginary wavenumber is from DFT's curvature along a direction that the optimiser's model gave, so its size is a lower limit. Atoms' moments are Hirshfeld's. A d band's centre is taken from 10 eV below the Fermi level to 5 eV above. The dipole is the whole cell's, and is positive where its positive end is on top.", "in_order": [{"state": "the surface before the step", "is": "a minimum", "energy_eV": 0.0, "lengths_Å": {"Mo65–Cl69": 2.48, "Cl69–Co53": 2.45}, "bonded_neighbours_Å": {"Co53": "9 Co at 2.42 to 2.50, Cl69 2.45", "Mo65": "Co51 2.23, Co56 2.45, Co55 2.74, Co52 2.90, Cl67 2.31, Cl70 2.34, Cl69 2.48", "Cl69": "Co52 2.38, Co53 2.45, Mo65 2.48"}, "bader_charges_e": {"Co53": 0.14, "Mo65": 1.2, "Cl69": -0.55}, "moments_muB": {"cell": 113.65, "Co53": 1.81, "Mo65": -1.23, "Cl69": 0.01}, "work_function_eV": 5.35, "d_band_centres_from_the_fermi_level_eV": {"Co53": -1.87, "Mo65": -0.97}, "cell's_moment_by_method_muB": {"r²SCAN+rVV10": 113.7, "rev-vdW-DF2": 103.9, "RPBE": 105.0}, "dipole_e_Å": -0.09}, {"state": "the path's start", "is": "a minimum", "energy_eV": 0.0, "lengths_Å": {"Mo65–Cl69": 2.48, "Cl69–Co53": 2.45}}, {"state": "the saddle", "is": "a saddle", "energy_eV": 0.14, "lengths_Å": {"Mo65–Cl69": 2.96, "Cl69–Co53": 2.35}, "imaginary_wavenumber_per_cm": 95, "bonded_neighbours_Å": {"Co53": "Cl69 2.35, 9 Co at 2.41 to 2.50", "Mo65": "Co51 2.25, Co56 2.42, Co55 2.82, Co52 2.83, Cl67 2.29, Cl70 2.33, Cl69 2.96", "Cl69": "Co52 2.33, Co53 2.35, Co49 2.54, Mo65 2.96"}, "bader_charges_e": {"Co53": 0.16, "Mo65": 1.14, "Cl69": -0.56}, "moments_muB": {"cell": 113.22, "Co53": 1.81, "Mo65": -1.63, "Cl69": 0.05}, "work_function_eV": 5.32, "dipole_e_Å": -0.08, "other_bonds_since_the_reactants": "Co49–Cl69 formed"}, {"state": "the path's end", "is": "a minimum", "energy_eV": 0.08, "lengths_Å": {"Mo65–Cl69": 3.6, "Cl69–Co53": 2.34}, "bonded_neighbours_Å": {"Co53": "Cl69 2.34, 9 Co at 2.40 to 2.50", "Mo65": "Co51 2.23, Co56 2.37, Co55 2.70, Co52 2.97, Cl67 2.28, Cl70 2.33", "Cl69": "Co49 2.29, Co53 2.34, Co52 2.41"}, "bader_charges_e": {"Co53": 0.17, "Mo65": 1.09, "Cl69": -0.54}, "moments_muB": {"cell": 113.41, "Co53": 1.83, "Mo65": -1.5, "Cl69": 0.08}, "work_function_eV": 5.27, "dipole_e_Å": -0.05, "other_bonds_since_the_reactants": "Co49–Cl69 formed"}]}, "structures": {"about": "Positions in Å of the reacting groups and the atoms that hold them, with the vacuum along +z. The slab is periodic in its plane, so two bonded atoms may be printed a cell apart. The minima and saddles are r²SCAN+rVV10's.", "the path's start": "Co49 -3.69 9.27 11.94; Co51 -1.28 4.93 11.99; Co52 -2.46 7.11 12.05; Co53 -1.27 9.22 12.05; Co55 1.27 4.95 12.13; Co56 0.05 7.14 11.93; Mo65 -0.61 5.84 13.91; Cl67 -2.00 5.10 15.58; Cl69 -1.76 8.03 14.14; Cl70 1.32 4.65 14.50", "the saddle": "Co49 -3.67 9.26 12.00; Co51 -1.28 4.93 11.97; Co52 -2.47 7.10 12.04; Co53 -1.26 9.23 12.02; Co55 1.26 4.95 12.12; Co56 0.04 7.14 11.96; Mo65 -0.70 5.91 13.91; Cl67 -2.14 5.48 15.63; Cl69 -2.29 8.41 13.96; Cl70 1.29 4.85 14.51", "the path's end": "Co49 -3.69 9.28 12.00; Co51 -1.28 4.93 11.97; Co52 -2.47 7.13 12.11; Co53 -1.25 9.23 12.02; Co55 1.29 4.92 12.07; Co56 0.03 7.12 12.01; Mo65 -0.51 5.77 13.89; Cl67 -2.00 5.82 15.61; Cl69 -2.55 8.74 13.91; Cl70 1.51 4.76 14.46"}, "run_times": ["search for the lowest product with the learned potential PET-OMat and D3(BJ), 3 runs (70 atoms): 104 to 220 s each on 16 vCPUs (AMD EPYC).", "first guesses at the step's saddles with the learned potential PET-OMat and D3(BJ), 3 runs (70 atoms): 164 to 193 s each on 16 vCPUs (AMD EPYC).", "relaxations with a learned potential, and not DFT, 3 runs (70 atoms): 18 to 41 s each on one shared H100.", "checks of the proposed structures with the learned potential PET-OMat and D3(BJ), 4 runs (70 atoms): 17 to 47 s each on 8 vCPUs (AMD EPYC).", "r²SCAN+rVV10 relaxation in our DFT code, with the learned potential PET-OMat choosing the steps, 17 runs (64 to 70 atoms): 472 to 2,032 s each on 16 vCPUs (AMD EPYC, Intel Xeon).", "r²SCAN+rVV10 single point in our DFT code, with a search for lower electronic states, 20 runs (64 to 70 atoms): 331 to 1,278 s each on 16 vCPUs (AMD EPYC, AMD EPYC 9755, Intel Xeon).", "r²SCAN+rVV10 relaxation of a molecule in our DFT code, with the learned potential PET-MAD choosing the steps (6 atoms): 71 s on 8 vCPUs (AMD EPYC).", "r²SCAN+rVV10 single point of a molecule in our DFT code, with a search for lower electronic states (6 atoms): 48 s on 8 vCPUs (AMD EPYC).", "search for the step's paths with the learned potential PET-OMat and D3(BJ) (70 atoms): 917 s on 16 vCPUs (Intel Xeon).", "searches for saddles and their ends with a learned potential, and not DFT, 3 runs (70 atoms): 16 to 67 s each on one shared H100.", "turning groups about their bonds, with no energies: 2 s on 4 vCPUs (AMD EPYC).", "r²SCAN+rVV10 search for saddles and their ends in our DFT code, with the learned potential PET-OMat choosing the steps (70 atoms): 10,380 s on 16 vCPUs (AMD EPYC).", "rev-vdW-DF2 single point in our DFT code, with a search for lower electronic states, 2 runs (70 atoms): 177 to 184 s each on 16 vCPUs (AMD EPYC).", "RPBE single point in our DFT code, with a search for lower electronic states, 2 runs (70 atoms): 182 to 369 s each on 16 vCPUs (AMD EPYC, Intel Xeon).", "rev-vdW-DF2 single points on 2 structures in our DFT code, with a search for lower electronic states (70 atoms): 342 s on 16 vCPUs (AMD EPYC).", "RPBE single points on 2 structures in our DFT code, with a search for lower electronic states (70 atoms): 327 s on 16 vCPUs (AMD EPYC).", "r²SCAN+rVV10 force constants by finite differences in our DFT code, 3 runs (70 atoms): 1,565 to 3,694 s each on 16 vCPUs (AMD EPYC)."]}